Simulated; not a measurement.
{"molecule": "SiF(NH2)2", "what": "The cross section and rate for the ionisation of diamidofluorosilicon by electrons, with its polarisability, in the gas", "formula": "H4FN2Si", "ligands": {"NH2": "amido"}, "about": "Each species is calculated as one molecule in vacuum, in its lowest form found. Molecules are chosen to fill series, and some have never been made.", "series": ["The ions of MF(NH2)2, in the gas", "The ions of Si(NH2)2X, in the gas", "The ions of SiFX2, in the gas", "The ions of SiFₙ(NH2)2, in the gas", "The ions of SiF₃₋ₙ(NH2)ₙ, in the gas", "The ions of SiF(NH2)ₙ, in the gas"], "method": {"structure": "The lowest form found of the neutral, a doublet, from starts that the learned potential OrbMol-v2 proposed. It was relaxed in ωB97X-D3(BJ), in PySCF.", "cross_section": "The binary-encounter-Bethe (BEB) model of Kim and Rudd (Phys. Rev. A 50, 3954), a formula with no fitted constant, on the binding and kinetic energies of Hartree–Fock orbitals from PySCF 2.15.1. Those are in def2-TZVP. The level with the largest share (96%) of the orbital that ωB97X-D3(BJ)'s ion lacks is moved to ωB97M-V's vertical ionisation energy, as is any that lies above that, and the others keep Hartree–Fock's energies, which are often too deep. The rates depend strongly on those levels, so they're rougher than the peak. It's the total over all the ions that a collision gives, but leaves out excitation followed by autoionisation. Orbitals of like energies are listed together. Atoms beyond Ne have that basis uncontracted, and SBKJC core potentials, after Huo and Kim (Chem. Phys. Lett. 319, 576). Ionisation from those cores is left out.", "on_G₀W₀'s_levels": "The same sum, on ωB97X-D3(BJ)'s orbitals in that basis, with their binding energies from PySCF's G₀W₀ (density-fitted, by analytic continuation), and with no level moved. Each estimates a band of the photoelectron spectrum, without spin–orbit coupling, though beyond about 20 eV a real band often breaks up into satellites. Levels that DFT puts deeper than 40 eV only keep DFT's energies, and are marked so. A level's make-up is Löwdin's, in the free atoms' orbitals. Each spin has levels of its own, which only roughly stand for the ion's multiplets.", "dipole_and_polarisability": "ωB97M-V without its VV10 term, in PySCF, with all electrons in x2c-TZVPPall and diffuse functions. The polarisability is the electronic part alone, from the dipole in small static fields."}, "checks_against_measurements": ["On 13 measured peak cross sections of main-group molecules (etchants, CO2 and halides of Si, Ga, Ge and Sn), BEB on Hartree–Fock's levels is off by a mean of 1.54 Å² (20.6%), and it misses the limits that were set beforehand (20% in values, 50% in their differences, and 85% of those with the right sign). Its mean signed error is -9.8%, and its largest is 3.71 Å². Its differences between related molecules are 38% off, and 10 of the 11 that are clearly not zero have the right sign. On those 13, BEB on G₀W₀'s levels is off by 22.7%, and misses the limits too. On 7 more (alcohols, oxides of nitrogen and C2H2), which are too few to judge, the two are off by 12.5% and 20.6%, or 16.1% and 19.5% with a rough value for SiMe4.", "The rates, and the cross sections away from the peak, aren't checked.", "On 240 measured photoelectron bands up to 20 eV, of 50 small closed-shell molecules with no metal (matched in order), G₀W₀ is off by a mean of 0.24 eV (1.6%) and at most 1.0 eV, which passes the limit of 3% that was set beforehand. On 58 measured first bands of closed shells, many with heavy atoms, G₀W₀ is off by a mean of 0.15 eV (1.3%) and at most 0.5 eV, which passes the limit of 3% that was set beforehand. Radicals' aren't checked.", "On 16 measured polarisabilities (of hydrides, halides, three metallocenes and OsO4), ωB97M-V is off by a mean of 0.31 Å³ (3.6%), which passes the limit of 6% that was set beforehand, as do its trends. It had no case like this one, so this counts as unchecked."], "vertical_ionisation_energy_eV": {"ωB97M-V": 7.85, "PBE0-D3(BJ)": 8.05, "r²SCAN-D4": 8.02, "B2GP-PLYP-D3(BJ)": 7.97, "CCSD(T)": 7.97}, "Hartree–Fock_orbitals_[binding_eV,kinetic_eV,electrons]": [[9.0, 28.6, 1, "moved to the ionisation energy"], [11.4, 39.9, 1], [11.6, 40.7, 2], [12.5, 37.9, 1], [15.2, 47.4, 1], [15.6, 48.9, 1], [17.0, 60.4, 2], [17.4, 60.8, 1], [17.4, 72.5, 2], [17.8, 57.6, 1], [18.2, 44.3, 2], [18.4, 39.3, 2], [20.0, 56.6, 1], [20.5, 53.7, 1], [30.7, 50.2, 2], [31.4, 47.2, 2], [42.5, 102.5, 2], [422.9, 601.8, 4], [714.6, 1013.4, 2]], "BEB_cross_section_Å²": {"8 eV": 0.0176, "10 eV": 0.276, "12 eV": 0.565, "15 eV": 1.31, "20 eV": 2.74, "30 eV": 5.37, "50 eV": 7.79, "70 eV": 8.49, "100 eV": 8.49, "200 eV": 7.02, "500 eV": 4.26, "1000 eV": 2.62}, "its_peak": {"eV": 83, "Å²": 8.58}, "BEB_rate_coefficient_for_Maxwellian_electrons_m³_per_s": {"kT = 2 eV": {"value": 3.4e-16, "with_the_methods'_highest_and_lowest_ionisation_energies": [3e-16, 3.4e-16]}, "kT = 3 eV": {"value": 2e-15, "with_the_methods'_highest_and_lowest_ionisation_energies": [1.9e-15, 2e-15]}, "kT = 5 eV": {"value": 1.1e-14, "with_the_methods'_highest_and_lowest_ionisation_energies": [1.1e-14, 1.1e-14]}, "kT = 10 eV": {"value": 5.6e-14, "with_the_methods'_highest_and_lowest_ionisation_energies": [5.5e-14, 5.6e-14]}}, "on_G₀W₀'s_levels": {"G₀W₀_levels_[binding_eV,kinetic_eV,electrons,make-up]": [[8.2, 30.8, 1, "35% Si 3p, 26% Si 3s"], [10.6, 42.7, 2, "93% N 2p"], [10.8, 40.8, 1, "82% N 2p"], [11.4, 40.4, 1, "75% N 2p"], [14.2, 64.7, 2, "47% F 2p, 42% N 2p"], [15.2, 75.3, 2, "84% F 2p"], [15.5, 58.0, 2, "46% F 2p, 36% N 2p"], [16.0, 64.2, 2, "56% F 2p, 30% N 2p"], [17.2, 36.9, 3, "62% N 2p, 27% H 1s"], [17.4, 37.4, 1, "63% N 2p, 27% H 1s"], [18.4, 44.6, 2, "40% N 2p, 30% F 2p"], [26.8, 51.1, 2, "63% N 2s, 26% H 1s"], [27.4, 47.9, 2, "60% N 2s, 25% H 1s"], [36.4, 102.7, 2, "87% F 2s"], [391.7, 601.3, 4, "100% N 1s", "DFT's"], [673.0, 1012.9, 2, "100% F 1s", "DFT's"]], "BEB_cross_section_Å²": {"10 eV": 0.197, "12 eV": 0.62, "15 eV": 1.46, "20 eV": 3.29, "30 eV": 6.21, "50 eV": 8.83, "70 eV": 9.54, "100 eV": 9.47, "200 eV": 7.77, "500 eV": 4.69, "1000 eV": 2.88}, "its_peak": {"eV": 81, "Å²": 9.6}, "BEB_rate_coefficient_for_Maxwellian_electrons_m³_per_s": {"kT = 2 eV": 3.2e-16, "kT = 3 eV": 2.2e-15, "kT = 5 eV": 1.3e-14, "kT = 10 eV": 6.4e-14}, "agreement": "Its first level, at 8.21 eV, is 5% above ωB97M-V's vertical ionisation energy. Its peak is 12% above that on Hartree–Fock's levels, and its rate at kT = 3 eV is 7% above theirs."}, "in_ωB97M-V": {"dipole_moment_D": 1.97, "mean_polarisability_Å³": 7.33}, "atoms_in_ωB97X-D3(BJ)_Å": "Si 0.000 0.000 0.000; F -0.239 -0.574 -1.494; N -1.559 -0.069 0.713; H -2.178 -0.831 0.484; H -1.684 0.241 1.664; N 0.509 1.626 0.090; H -0.131 2.383 -0.101; H 1.472 1.891 -0.025", "run_times": ["ωB97X-D3(BJ) relaxations of a neutral species, with its vibrations, and its single points in four functionals and with spin–orbit coupling, and its ions at that structure, its Hartree–Fock orbitals and its dipole in small fields, in PySCF (8 atoms): 527 s on 4 vCPUs (AMD EPYC).", "ωB97X-D3(BJ) single points of a neutral and its cation, with the neutral's Hartree–Fock orbitals and G0W0 levels, in PySCF (8 atoms): 33 s on 4 vCPUs (AMD EPYC)."]}